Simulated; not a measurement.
{"formula": "Mn3Sn(PO4)6", "space_group": "P1", "property": "relaxed structure and formation energy", "method": {"name": "r²SCAN+U (U = 1.7 eV on Mn)", "program": "dft", "known_error": "On oxides and halides with a U in our tests, it missed measured formation enthalpies by 0.03 eV per atom and volumes by 1% on average. Its competing phases and elements may have used any of our builds. Put on one zero, their energies agreed within 0.13 meV per atom in nine of ten, but about one magnetic run in fifty ended in another state."}, "notes": ["A learned potential took the relaxation's first steps, and DFT finished it. No distortion of lower symmetry was looked for, except any that an order of spins or orbitals brings, so the crystal may be unstable against one.", "The values with spin–orbit coupling rest on a further run, with no atom moved and the spins started along c. All the others leave it out.", "The hull is built from a list of measured and predicted phases of these elements, in the same method. Most of those were relaxed by a learned potential and then loosely by DFT, which in a few left the potential's cell as it was.", "The energies of the metals with a U, and of O₂, F₂ and Cl₂, each have a shift that is fitted to measured formation enthalpies.", "A label such as Mn1 counts that element's sites, in the structure's order.", "The formation energy is relative to Mn's fitted energy, grey Sn, black P (measured enthalpies usually start from red P or else from white P, which lies higher) and O₂'s fitted energy.", "Its gap is called direct or indirect in the zone of the magnetic cell, which is twice as large as the crystal's primitive cell and folds its bands.", "In our tests on oxides, the gap in r²SCAN with a U missed measured ones by 0.5 eV on average, and was about as often too wide as too narrow.", "r²SCAN+U can choose the wrong magnetic order, or give one to a crystal that really has none."], "caution": "Some of these results are doubtful; see the notes after them.", "structure": {"cell": {"a": 8.186, "b": 8.209, "c": 8.637, "alpha": 61.69, "beta": 89.78, "gamma": 60.17}, "sites": [["Mn", "1a", 0, 0, 0], ["Mn", "1a", 0.2104, 0.5771, 0.6297], ["Mn", "1a", 0.7126, 0.5916, 0.1074], ["Sn", "1a", 0.4989, 0.0181, 0.4696], ["P", "1a", 0.0954, 0.0884, 0.2974], ["P", "1a", 0.3174, 0.086, 0.8084], ["P", "1a", 0.3973, 0.5181, 0.3007], ["P", "1a", 0.6013, 0.5031, 0.8111], ["P", "1a", 0.8303, 0.7826, 0.3029], ["P", "1a", 0.8965, 0.7923, 0.8056], ["O", "1a", 0.1029, 0.6683, 0.7877], ["O", "1a", 0.1143, 0.0637, 0.1301], ["O", "1a", 0.153, 0.8699, 0.4726], ["O", "1a", 0.1675, 0.0215, 0.8473], ["O", "1a", 0.2028, 0.6994, 0.1389], ["O", "1a", 0.2309, 0.159, 0.3113], ["O", "1a", 0.2428, 0.3028, 0.7987], ["O", "1a", 0.3436, 0.1123, 0.6269], ["O", "1a", 0.3598, 0.4884, 0.4823], ["O", "1a", 0.4576, 0.4433, 0.7906], ["O", "1a", 0.4734, 0.3078, 0.3015], ["O", "1a", 0.5145, 0.9014, 0.9676], ["O", "1a", 0.5445, 0.5865, 0.2649], ["O", "1a", 0.5571, 0.7098, 0.635], ["O", "1a", 0.5862, 0.5348, 0.9747], ["O", "1a", 0.621, 0.9047, 0.3116], ["O", "1a", 0.7434, 0.9385, 0.6187], ["O", "1a", 0.8132, 0.312, 0.8502], ["O", "1a", 0.8517, 0.9686, 0.1577], ["O", "1a", 0.8601, 0.6175, 0.2503], ["O", "1a", 0.8662, 0.6127, 0.9488], ["O", "1a", 0.8772, 0.9498, 0.8627], ["O", "1a", 0.881, 0.2727, 0.2607], ["O", "1a", 0.9814, 0.6493, 0.4914]], "relaxed_in": "r²SCAN+U (U = 1.7 eV on Mn)", "before_relaxation": {"source": "a calculated one from the Alexandria database", "space_group": "R3", "cell": {"a": 8.324, "c": 22.129}, "sites": [["Mn", "3a", 0, 0, 0], ["Mn", "3a", 0, 0, 0.2087], ["Mn", "3a", 0, 0, 0.5061], ["Sn", "3a", 0, 0, 0.7187], ["P", "9b", 0.002, 0.7111, 0.6062], ["P", "9b", 0.0104, 0.2885, 0.1091], ["O", "9b", 0.0136, 0.2, 0.048], ["O", "9b", 0.0303, 0.8353, 0.9449], ["O", "9b", 0.0787, 0.8613, 0.2585], ["O", "9b", 0.0818, 0.8627, 0.556], ["O", "9b", 0.1369, 0.6786, 0.3334], ["O", "9b", 0.1552, 0.4533, 0.4391], ["O", "9b", 0.1931, 0.4533, 0.8268], ["O", "9b", 0.211, 0.444, 0.1224]]}}, "values": {"formation_energy_eV_per_atom": -2.09, "energy_above_hull_meV_per_atom": 87, "band_gap_eV": 0.17, "gap_is_direct": false, "least_direct_gap_eV": 0.19, "density_g_per_cm3": 3.36, "volume_Å3_per_atom": 12.42, "magnetic_order": "antiferromagnetic", "kind_of_order_is_decided_in_this_method": false, "net_moment_μB_per_formula_unit": 0.0, "formation_energy_with_spin_orbit_eV_per_atom": -2.089, "band_gap_with_spin_orbit_eV": 0.16, "dimensions_of_bonding": 3, "is_polar": true, "nearest_neighbours_Å": {"P–O": 1.51, "Mn–O": 1.83, "Sn–O": 2.0}, "neighbours": {"Mn1 and Mn2": "6 O at 1.83 to 1.91 Å [MnO₆ octahedron, angles 84 to 99°]", "Mn3": "6 O at 1.86 to 1.93 Å [MnO₆ octahedron, angles 83 to 94°]", "Sn": "6 O (2 at 2.00, 3 at 2.01 and 1 at 2.02 Å) [SnO₆ octahedron, angles 83 to 98°]", "P1, P2, P3, P4, P5 and P6": "4 O at 1.51 to 1.55 Å", "O1, O2, O3, O4, O5, O7, O9, O10, O12, O13, O15, O18, O19, O20, O21, O22, O23 and O24": "1 P at 1.52 to 1.55 Å and 1 Mn at 1.83 to 1.93 Å (P–O–Mn 136 to 160°)", "O6, O8, O11, O14, O16 and O17": "1 P at 1.51 to 1.52 Å and 1 Sn at 2.00 to 2.02 Å (P–O–Sn 134 to 158°)"}, "lowest_mixture_of_other_formulas": [{"formula": "MnPO4", "space_group": "P2_1/c", "share_of_atoms": 0.353, "formation_energy_eV_per_atom": -2.34, "structure_is_by_analogy": true}, {"formula": "SnP2O7", "space_group": "P-1", "share_of_atoms": 0.294, "formation_energy_eV_per_atom": -2.341, "structure_is_from": "the Materials Project"}, {"formula": "MnP2O7", "space_group": "P-1", "share_of_atoms": 0.294, "formation_energy_eV_per_atom": -2.249, "structure_is_from": "the Materials Project"}, {"formula": "O2", "share_of_atoms": 0.059}], "energy_above_that_mixture_meV_per_atom": 87}, "notes_on_the_results": {"notes": ["The crystal's relaxation began in space group R3 with 34 atoms in the primitive cell, and didn't keep that symmetry.", "Through its 6 O, each Mn shares corners with 6 P. Through its 6 O, Sn shares corners with 6 P. Through its 4 O, each P shares corners with 3 Mn and 1 Sn.", "No other structure of this formula was found to lie lower.", "The magnetic order is undecided, since the lowest states are too close to rank with confidence.", "Against the structure on which the magnetic orders were first compared, the lowest one's relaxation shifts atoms by up to 0.20 Å.", "The magnetic order is in doubt, since the runs that ranked the orders may have filled the orbitals differently.", "Occupations of the d shells' natural orbitals, out of 1 for each spin, with U = 1.7 eV on Mn: Mn2, majority 0.99 × 3, 0.45, 0.44 and minority 0.30, 0.29, 0.14 × 2, 0.13; Mn1, majority 0.99 × 3, 0.44, 0.42 and minority 0.31 × 2, 0.15, 0.14, 0.13; Mn3, majority 0.99 × 3, 0.46, 0.44 and minority 0.31, 0.30, 0.14, 0.13, 0.12.", "The electrons with a U may settle in several states, and this is the lowest that a search found in this cell.", "Spin–orbit coupling changes the gap by at most a third, and on average narrows the direct gaps by under a third of the least one, so the bands are taken not to be inverted by it. Its band edges weren't searched for again with spin–orbit coupling, so its gap with that may be too wide."]}, "run_times": {"relaxation_and_ground_state": ["The learned potential PET-OMat, first guess at the structure, which DFT may not use (34 atoms): 10 s on 4 vCPUs (AMD EPYC).", "r²SCAN+U single point, 94 runs: from 10 s (34 atoms, 4×4×4 k-mesh, light settings) to 14 min (136 atoms, 72 k-points, spin-polarised) on 16 vCPUs (AMD EPYC), summing to 96 min.", "r²SCAN+U search for the lowest filling of the orbitals, 2 runs (34 atoms, spin-polarised, light settings): 1.8 min (9 k-points) and 2.9 min (8 k-points) on 4 vCPUs (AMD EPYC).", "r²SCAN+U search for the lowest filling of the orbitals (68 atoms, 4 k-points, spin-polarised, light settings): 28 s on 16 vCPUs (AMD EPYC).", "r²SCAN+U relaxation, 19 runs (spin-polarised): from 55 s (34 atoms, 98 k-points, 7 steps) to 12 min (68 atoms, 60 k-points, 12 steps) on 16 vCPUs (AMD EPYC), summing to 78 min.", "r²SCAN+U single point with band energies, 3 runs (68 atoms, spin-polarised): from 58 s (18 k-points, bands at 14 k-points) to 6.8 min (108 k-points, bands at 108 k-points) on 16 vCPUs (AMD EPYC), summing to 13 min.", "r²SCAN+U+SOC single point with band energies (68 atoms, 18 k-points, bands at 14 k-points): 2.8 min on 16 vCPUs (AMD EPYC).", "Together these used 51 vCPU-hours."]}}